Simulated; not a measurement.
{"formula": "Li2Mn2As2H", "space_group": "I4/mmm", "property": "orbital make-up of the electronic states", "method": {"name": "r²SCAN, with Löwdin's projections of the states", "program": "our DFT code", "known_error": "In our tests on 61 crystals, our DFT code and VASP agreed within 0.05 eV on a centre and 1 point on a share nine times in ten, but another choice of orbitals often changes a share by 10 to 60% of itself, and typically moves a centre by 0.1 eV, or by 0.3 for an early metal's d and 0.7 for a metal's p."}, "notes": ["Our DFT code projects the states on free atoms' orbitals, made orthogonal by Löwdin's method, and our own script averages over energy, so counts and shares are approximate.", "A shell's centre is the mean energy of the middle 80% of its filled states, over all its element's atoms, and its marks are the means around their 10% and 90% points. Its count includes its share of the bonds, so a formally empty shell has one too.", "Energies are from the Fermi level, and states are counted down to −12 eV, or −17 for As 4s and As 4p. A shell may have gaps between its marks, so its centre is a mean and needn't be a level. Weight in a distant band can pull a mark far out, and the centre too.", "Densities of states are of both spins, and are converged to about 5%, except beside narrow peaks and in dips. Those at the Fermi level are averaged over about 0.1 eV, so beside a steep edge they take in its tail.", "The rest of the states lies in shells that aren't named, such as most elements' outer s, or in no orbital, as between the atoms. Most metals' empty p shells aren't projected on, so their neighbours' counts and shares take in part of that weight.", "The remaining notes are on the crystal's structure and ground state.", "r²SCAN can give a metal moments that are too large, or that the real one lacks, and can choose the wrong order."], "values": {"filled_shells": {"Mn 3d": {"electrons_per_atom": 5.6, "centre_eV": -3.31, "lower_mark_eV": -5.0, "upper_mark_eV": -1.2}, "As 4s": {"electrons_per_atom": 1.7, "centre_eV": -11.12, "lower_mark_eV": -12.1, "upper_mark_eV": -7.4}, "As 4p": {"electrons_per_atom": 4.3, "centre_eV": -3.03, "lower_mark_eV": -5.0, "upper_mark_eV": -1.1}, "H 1s": {"electrons_per_atom": 1.4, "centre_eV": -6.74, "lower_mark_eV": -7.8, "upper_mark_eV": -2.1}}, "states_at_the_fermi_level_per_eV_per_atom": 0.26, "mean_states_per_eV_per_atom_in_ranges_from_the_fermi_level": {"−1.5 to 0 eV": 0.26, "−0.3 to 0 eV": 0.28, "0 to 0.3 eV": 0.21, "0 to 1.5 eV": 0.39}, "shares_at_the_fermi_level_percent": {"Mn 3d": 46, "As 4p": 41, "H 1s": 3, "As 4s": 2, "the rest": 8}, "states_at_the_fermi_level_per_eV_per_atom_of_its_element": {"Mn 3d": 0.42, "As 4s": 0.015, "As 4p": 0.37, "H 1s": 0.047}}, "structure": {"cell": {"a": 3.897, "c": 13.417}, "sites": [["Li", "4e", 0, 0, 0.1754], ["Mn", "4c", 0, 0.5, 0], ["As", "4e", 0, 0, 0.3732], ["H", "2a", 0, 0, 0]], "relaxed_in": "r²SCAN", "starting_structure": "a calculated one from the Alexandria database"}, "ground_state": {"method": "r²SCAN", "program": "our DFT code", "energy_above_hull_meV_per_atom": 62, "magnetic_order": "antiferromagnetic"}, "notes_on_the_results": {"notes": ["Within 1.5 eV of the Fermi level the density of states, per eV and atom and averaged over about 0.1 eV, is highest (0.83) at the upper end of that range. Within 1.5 eV of the Fermi level it is lowest (0.14) at −0.85 eV."]}, "run_times": {"this_property": ["Our DFT code, r²SCAN single point with density of states (7 atoms, 10×10×10 k-mesh, 18×18×18 k-mesh for the density of states, spin-polarised): 57 s on 16 vCPUs (Intel Xeon)."]}}